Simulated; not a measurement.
{"series": "A free film of rutile (P4₂/mnm) TiO2 with (101) faces, 6 layers of cations thick, bare", "what_changes": "the strain", "about": "These values are gathered from the members' own records, and the series may have further members that aren't given here. A pair of members is compared in the methods that have both. The methods disagree on it if two put it in opposite orders, each by more than any stated margin, and it's otherwise too close to tell if one is within that margin. Signs are counted likewise. A percentage is null where the mean size is within the margin. Agreement between methods doesn't show that they're right.", "quantities": [{"quantity": "the mean surface energy of its two faces, in J/m²", "methods_and_checks": ["Single points, in VASP unless another code is named, on r²SCAN+rVV10 structures that the learned potential PET-MAD searched, at 0 K with static nuclei. One-shot HSE06 is HSE06's energy and levels on r²SCAN+rVV10's orbitals, without self-consistency. r²SCAN+rVV10's bare surface energies, as means over Wulff shapes, against 17 measured on oxides, nearly all by calorimetry on powders: 28% off on average (our mark is 25%), and 7 are too large in size; the changes between them are 79% off (mark 50%), and 37 of 49 go the right way. This missed our marks. The measurements disagree too: monoclinic ZrO2 has 3.45 J/m² by its heat of solution (Radha et al., 2009), and 1.93 by that of adsorbing water (Drazin and Castro, 2015). r²SCAN+rVV10's shifts of the outer atoms, against 18 from diffraction on TiO2, Al2O3, MgO and ZnO: 64% off on average (our mark is 40%), and 12 are too large in size; 16 of 18 have the right sign. This missed our marks. A search with twice the effort, from another seed, found a lower form, by over 0.02 J/m², in 0 of 40 bare films that keep their phase. The largest gain was 0.00 J/m², or 0% of their mean surface energy. The records give the forms so found, but a film with no such start may have missed as much."], "members": [{"member": "at -2% biaxial strain", "r²SCAN+rVV10": 1.495, "r²SCAN": 1.264, "PBEsol": 1.147, "LDA": 1.395, "one-shot HSE06": 1.137, "HSE06": 1.147}, {"member": "at its crystal's own lattice", "r²SCAN+rVV10": 1.463, "r²SCAN": 1.239, "PBEsol": 1.128, "LDA": 1.364, "one-shot HSE06": 1.104, "HSE06": 1.116}, {"member": "at +2% biaxial strain", "r²SCAN+rVV10": 1.399, "r²SCAN": 1.181, "PBEsol": 1.077, "LDA": 1.3, "one-shot HSE06": 1.033, "HSE06": 1.048}, {"member": "with its lattice free", "r²SCAN+rVV10": 1.462, "r²SCAN": 1.239, "PBEsol": 1.128, "LDA": 1.359, "one-shot HSE06": 1.103, "HSE06": 1.115}], "agreement": {"margin": 0.02, "all methods": {"on_each_member's_sign": {"agree": 4, "disagree": 0}, "on_each_pair's_order": {"agree": 3, "disagree": 0, "too_close_to_tell": 3}}, "r²SCAN against r²SCAN+rVV10": {"on_each_member's_sign": {"agree": 4, "disagree": 0}, "on_each_pair's_order": {"agree": 5, "disagree": 0, "too_close_to_tell": 1}, "mean_difference": -0.224, "mean_absolute_difference_as_percent_of_the_mean_size": 15.4, "mean_absolute_difference_in_changes_between_members_as_percent_of_their_mean_size": 13.8}, "PBEsol against r²SCAN+rVV10": {"on_each_member's_sign": {"agree": 4, "disagree": 0}, "on_each_pair's_order": {"agree": 3, "disagree": 0, "too_close_to_tell": 3}, "mean_difference": -0.335, "mean_absolute_difference_as_percent_of_the_mean_size": 23.0, "mean_absolute_difference_in_changes_between_members_as_percent_of_their_mean_size": 27.3}, "LDA against r²SCAN+rVV10": {"on_each_member's_sign": {"agree": 4, "disagree": 0}, "on_each_pair's_order": {"agree": 5, "disagree": 0, "too_close_to_tell": 1}, "mean_difference": -0.1, "mean_absolute_difference_as_percent_of_the_mean_size": 6.9, "mean_absolute_difference_in_changes_between_members_as_percent_of_their_mean_size": 4.5}, "one-shot HSE06 against r²SCAN+rVV10": {"on_each_member's_sign": {"agree": 4, "disagree": 0}, "on_each_pair's_order": {"agree": 5, "disagree": 0, "too_close_to_tell": 1}, "mean_difference": -0.361, "mean_absolute_difference_as_percent_of_the_mean_size": 24.8, "mean_absolute_difference_in_changes_between_members_as_percent_of_their_mean_size": 8.3}, "HSE06 against r²SCAN+rVV10": {"on_each_member's_sign": {"agree": 4, "disagree": 0}, "on_each_pair's_order": {"agree": 5, "disagree": 0, "too_close_to_tell": 1}, "mean_difference": -0.348, "mean_absolute_difference_as_percent_of_the_mean_size": 23.9, "mean_absolute_difference_in_changes_between_members_as_percent_of_their_mean_size": 4.5}}}, {"quantity": "the film's energy over the compound's usual crystal, in meV per cation", "methods_and_checks": ["Single points, in VASP unless another code is named, on r²SCAN+rVV10 structures that the learned potential PET-MAD searched, at 0 K with static nuclei. One-shot HSE06 is HSE06's energy and levels on r²SCAN+rVV10's orbitals, without self-consistency. r²SCAN+rVV10's bare surface energies, as means over Wulff shapes, against 17 measured on oxides, nearly all by calorimetry on powders: 28% off on average (our mark is 25%), and 7 are too large in size; the changes between them are 79% off (mark 50%), and 37 of 49 go the right way. This missed our marks. The measurements disagree too: monoclinic ZrO2 has 3.45 J/m² by its heat of solution (Radha et al., 2009), and 1.93 by that of adsorbing water (Drazin and Castro, 2015). r²SCAN+rVV10's shifts of the outer atoms, against 18 from diffraction on TiO2, Al2O3, MgO and ZnO: 64% off on average (our mark is 40%), and 12 are too large in size; 16 of 18 have the right sign. This missed our marks. A search with twice the effort, from another seed, found a lower form, by over 0.02 J/m², in 0 of 40 bare films that keep their phase. The largest gain was 0.00 J/m², or 0% of their mean surface energy. The records give the forms so found, but a film with no such start may have missed as much."], "members": [{"member": "at -2% biaxial strain", "r²SCAN+rVV10": 405.2, "r²SCAN": 354.9, "PBEsol": 318.7, "LDA": 354.9, "one-shot HSE06": 311.4, "HSE06": 314.4}, {"member": "at its crystal's own lattice", "r²SCAN+rVV10": 380.2, "r²SCAN": 322.0, "PBEsol": 293.3, "LDA": 354.5, "one-shot HSE06": 287.0, "HSE06": 290.2}, {"member": "at +2% biaxial strain", "r²SCAN+rVV10": 408.5, "r²SCAN": 342.1, "PBEsol": 316.8, "LDA": 402.9, "one-shot HSE06": 313.3, "HSE06": 317.1}, {"member": "with its lattice free", "r²SCAN+rVV10": 380.0, "r²SCAN": 322.1, "PBEsol": 293.2, "LDA": 353.3, "one-shot HSE06": 286.8, "HSE06": 290.0}], "agreement": {"margin": 3.0, "all methods": {"on_each_member's_sign": {"agree": 4, "disagree": 0}, "on_each_pair's_order": {"agree": 2, "disagree": 1, "too_close_to_tell": 3}}, "r²SCAN against r²SCAN+rVV10": {"on_each_member's_sign": {"agree": 4, "disagree": 0}, "on_each_pair's_order": {"agree": 4, "disagree": 1, "too_close_to_tell": 1}, "mean_difference": -58.2, "mean_absolute_difference_as_percent_of_the_mean_size": 14.8, "mean_absolute_difference_in_changes_between_members_as_percent_of_their_mean_size": 44.0}, "PBEsol against r²SCAN+rVV10": {"on_each_member's_sign": {"agree": 4, "disagree": 0}, "on_each_pair's_order": {"agree": 4, "disagree": 0, "too_close_to_tell": 2}, "mean_difference": -88.0, "mean_absolute_difference_as_percent_of_the_mean_size": 22.4, "mean_absolute_difference_in_changes_between_members_as_percent_of_their_mean_size": 14.2}, "LDA against r²SCAN+rVV10": {"on_each_member's_sign": {"agree": 4, "disagree": 0}, "on_each_pair's_order": {"agree": 3, "disagree": 0, "too_close_to_tell": 3}, "mean_difference": -27.1, "mean_absolute_difference_as_percent_of_the_mean_size": 6.9, "mean_absolute_difference_in_changes_between_members_as_percent_of_their_mean_size": 122.3}, "one-shot HSE06 against r²SCAN+rVV10": {"on_each_member's_sign": {"agree": 4, "disagree": 0}, "on_each_pair's_order": {"agree": 4, "disagree": 0, "too_close_to_tell": 2}, "mean_difference": -93.8, "mean_absolute_difference_as_percent_of_the_mean_size": 23.9, "mean_absolute_difference_in_changes_between_members_as_percent_of_their_mean_size": 6.0}, "HSE06 against r²SCAN+rVV10": {"on_each_member's_sign": {"agree": 4, "disagree": 0}, "on_each_pair's_order": {"agree": 4, "disagree": 0, "too_close_to_tell": 2}, "mean_difference": -90.5, "mean_absolute_difference_as_percent_of_the_mean_size": 23.0, "mean_absolute_difference_in_changes_between_members_as_percent_of_their_mean_size": 4.5}}}, {"quantity": "the film's gap, in eV", "methods_and_checks": ["Single points, in VASP unless another code is named, on r²SCAN+rVV10 structures that the learned potential PET-MAD searched, at 0 K with static nuclei. One-shot HSE06 is HSE06's energy and levels on r²SCAN+rVV10's orbitals, without self-consistency. The crystals' ionisation energies in HSE06, one-shot or self-consistent, against 9 from photoemission on oxides and GaN: 7% off on average (our mark is 10%), and 3 are too large in size; the changes between them are 71% off (mark 50%), and 24 of 27 go the right way. This missed our marks. A search with twice the effort, from another seed, found a lower form, by over 0.02 J/m², in 0 of 40 bare films that keep their phase. The largest gain was 0.00 J/m², or 0% of their mean surface energy. The records give the forms so found, but a film with no such start may have missed as much. One-shot gaps are wider than self-consistent ones by 10% in TiO2, 32% in CeO2, and within 5% of them in our other compounds that had both."], "members": [{"member": "at -2% biaxial strain", "r²SCAN+rVV10": 2.44, "one-shot HSE06": 4.06, "HSE06": 3.64}, {"member": "at its crystal's own lattice", "r²SCAN+rVV10": 2.4, "one-shot HSE06": 4.0, "HSE06": 3.59}, {"member": "at +2% biaxial strain", "r²SCAN+rVV10": 2.42, "one-shot HSE06": 4.02, "HSE06": 3.61}, {"member": "with its lattice free", "r²SCAN+rVV10": 2.4, "one-shot HSE06": 4.0, "HSE06": 3.59}], "agreement": {"margin": 0.05, "all methods": {"on_each_member's_sign": {"agree": 4, "disagree": 0}, "on_each_pair's_order": {"agree": 0, "disagree": 0, "too_close_to_tell": 6}}, "one-shot HSE06 against r²SCAN+rVV10": {"on_each_member's_sign": {"agree": 4, "disagree": 0}, "on_each_pair's_order": {"agree": 0, "disagree": 0, "too_close_to_tell": 6}, "mean_difference": 1.6, "mean_absolute_difference_as_percent_of_the_mean_size": 66.5, "mean_absolute_difference_in_changes_between_members_as_percent_of_their_mean_size": null}, "HSE06 against r²SCAN+rVV10": {"on_each_member's_sign": {"agree": 4, "disagree": 0}, "on_each_pair's_order": {"agree": 0, "disagree": 0, "too_close_to_tell": 6}, "mean_difference": 1.19, "mean_absolute_difference_as_percent_of_the_mean_size": 49.4, "mean_absolute_difference_in_changes_between_members_as_percent_of_their_mean_size": null}}}, {"quantity": "the crystal's ionisation energy through the film's faces, as their mean, in eV", "methods_and_checks": ["Single points, in VASP unless another code is named, on r²SCAN+rVV10 structures that the learned potential PET-MAD searched, at 0 K with static nuclei. One-shot HSE06 is HSE06's energy and levels on r²SCAN+rVV10's orbitals, without self-consistency. The crystals' ionisation energies in HSE06, one-shot or self-consistent, against 9 from photoemission on oxides and GaN: 7% off on average (our mark is 10%), and 3 are too large in size; the changes between them are 71% off (mark 50%), and 24 of 27 go the right way. This missed our marks. A search with twice the effort, from another seed, found a lower form, by over 0.02 J/m², in 0 of 40 bare films that keep their phase. The largest gain was 0.00 J/m², or 0% of their mean surface energy. The records give the forms so found, but a film with no such start may have missed as much. One-shot gaps are wider than self-consistent ones by 10% in TiO2, 32% in CeO2, and within 5% of them in our other compounds that had both."], "members": [{"member": "at -2% biaxial strain", "r²SCAN+rVV10": 6.96, "one-shot HSE06": 7.66, "HSE06": 7.68}, {"member": "at its crystal's own lattice", "r²SCAN+rVV10": 6.89, "one-shot HSE06": 7.58, "HSE06": 7.6}, {"member": "at +2% biaxial strain", "r²SCAN+rVV10": 6.78, "one-shot HSE06": 7.45, "HSE06": 7.46}, {"member": "with its lattice free", "r²SCAN+rVV10": 6.89, "one-shot HSE06": 7.58, "HSE06": 7.6}], "agreement": {"margin": 0.05, "all methods": {"on_each_member's_sign": {"agree": 4, "disagree": 0}, "on_each_pair's_order": {"agree": 5, "disagree": 0, "too_close_to_tell": 1}}, "one-shot HSE06 against r²SCAN+rVV10": {"on_each_member's_sign": {"agree": 4, "disagree": 0}, "on_each_pair's_order": {"agree": 5, "disagree": 0, "too_close_to_tell": 1}, "mean_difference": 0.688, "mean_absolute_difference_as_percent_of_the_mean_size": 10.0, "mean_absolute_difference_in_changes_between_members_as_percent_of_their_mean_size": 16.7}, "HSE06 against r²SCAN+rVV10": {"on_each_member's_sign": {"agree": 4, "disagree": 0}, "on_each_pair's_order": {"agree": 5, "disagree": 0, "too_close_to_tell": 1}, "mean_difference": 0.705, "mean_absolute_difference_as_percent_of_the_mean_size": 10.2, "mean_absolute_difference_in_changes_between_members_as_percent_of_their_mean_size": 22.2}}}, {"quantity": "the mean surface stress, in N/m", "methods_and_checks": ["Single points, in VASP unless another code is named, on r²SCAN+rVV10 structures that the learned potential PET-MAD searched, at 0 K with static nuclei. One-shot HSE06 is HSE06's energy and levels on r²SCAN+rVV10's orbitals, without self-consistency. It hasn't been checked against measurements. A search with twice the effort, from another seed, found a lower form, by over 0.02 J/m², in 0 of 40 bare films that keep their phase. The largest gain was 0.00 J/m², or 0% of their mean surface energy. The records give the forms so found, but a film with no such start may have missed as much."], "members": [{"member": "at -2% biaxial strain", "r²SCAN+rVV10": 1.05}, {"member": "at its crystal's own lattice", "r²SCAN+rVV10": 0.25}, {"member": "at +2% biaxial strain", "r²SCAN+rVV10": -0.75}]}]}